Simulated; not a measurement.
{"material": "P-3m1 Ta₂C(10-10) on Cmc2₁ MoP₂(010)", "family": "joints between two conductors", "design": {"substrate": "MoP2", "film": "Ta2C", "fit": 1}, "method": "One abrupt interface between two stoichiometric slabs in vacuum, at 0 K, with the film strained to the substrate. Indices are on the axes of each space group's standard setting. Each crystal was relaxed beforehand in r²SCAN+rVV10 in VASP. The learned potential PET-MAD ranked its faces and endings, and with D3 chose the arrangement, and but for magnetic metals and some other magnets set the film's thinning and inner displacements and each slab's far face, which DFT holds as they are. r²SCAN+rVV10 in our DFT code (PAW, 480 eV, dipole correction) relaxed up to 6 Å on each side of the interface, and the same atoms of each slab alone, for up to three pairs of endings. The values are those of the pair with the highest work of separation less the cost of its two cuts, which is the potential's less what the bare slabs gain in DFT.", "check_against_measurements": {"summary": "The works were compared with published values for 30 pairs. The 6 pairs of solid elements, whose values rest on estimated surface energies, were 0.27 J/m² off (root mean square), but the 24 of a metal on a carbide, nitride or boride, mostly measured as liquid drops and then raised by 28% (the median by which the solid metals' calculated surface energies exceed their liquids' measured surface tensions), were 1.3 J/m² too high on average, and their differences hardly beat predicting none (1.15 against 1.26 J/m²). The work functions of 41 faces, nearly all of elements, were 0.31 eV off, and 0.11 eV too low on average. Works between other compounds, and the distance, are unchecked. About a fifth of the library was added after this comparison: most of its magnets, ordered alloys and semimetals, every crystal of over 24 atoms, and those with Pr, Nd or a noble gas.", "properties": {"work of separation": {"bar": "missed, with an error in a change of 1.18 J/m², against a bar of 0.45 and 1.44 for predicting no change", "least_change_taken_as_resolved": "1.45 J/m²"}, "contact potential": {"bar": "missed, with an error in a change of 0.41 eV, against a bar of 0.30 and 0.82 for predicting no change", "least_change_taken_as_resolved": "0.45 eV"}}}, "warnings": ["Nothing tests how far the two crystals would react in time, or whether this interface could be grown. Other faces, endings or oxygen contents can give very different values."], "substrate": {"formula": "MoP2", "space_group": "Cmc2_1", "lattice_lengths_A": [3.156, 11.183, 4.99], "face": "(010)", "cells_in_the_ending": 1, "outer_planes_before_relaxing": "P, MoP at 1.3 Å", "on_the_relaxed_bare_face": "each element's outermost atom lies at a depth of 0.0 Å for P and 1.3 Å for Mo", "bare_work_function_eV": 4.93}, "film": {"formula": "Ta2C", "space_group": "P-3m1", "lattice_lengths_A": [3.103, 3.103, 4.935], "face": "(10-10)", "cells_in_the_ending": 1, "outer_planes_before_relaxing": "Ta, Ta at 0.9 Å, C at 1.8 Å, Ta at 2.7 Å", "on_the_relaxed_bare_face": "each element's outermost atom lies at a depth of 0.0 Å for Ta and 1.6 Å for C", "note": "The lattice lengths are the unstrained crystal's, and the bare levels the strained film's.", "bare_work_function_eV": 4.4}, "fit": "1 cell of Ta₂C(10-10) on 1 of MoP₂(010), with [1-210] along [100], in 15.7 Å² and 33 atoms; the film is strained by +1.7% and +1.1% in the plane and −1.1% along its normal", "values": {"work_of_separation_J_per_m2": 5.32, "shortest_distance_across_A": 2.49, "contact_potential_eV": -0.53}, "standard_errors": {}, "definitions": {"work_of_separation_J_per_m2": "The energy to part the interface into two relaxed slabs, with the film still strained.", "shortest_distance_across_A": "The shortest distance between an atom of the substrate and one of the film.", "contact_potential_eV": "The film's work function less the substrate's, on the bare faces that join."}, "search": ["the learned potential PET-MAD, with D3's dispersion, relaxed 48 placings of 3 pairs of endings, and has a work of separation of 5.86 J/m² for this one", "MoP₂ ends, before relaxing and in one cell of its face, in P, MoP at 1.3 Å", "Ta₂C ends, before relaxing and in one cell of its face, in Ta, Ta at 0.9 Å, C at 1.8 Å, Ta at 2.7 Å"], "other_endings": ["in the same DFT with Ta₂C ending in Ta, C at 0.9 Å, Ta at 1.8 Å, Ta at 2.7 Å, which ranks 0.68 J/m² behind: contact potential −1.14 eV and work of separation 4.39 J/m², with a bare work function of 3.79 eV for Ta₂C and Ta–P nearest across (its joined cell's furthest atom, of P, moved 0.28 Å)"], "bonding": "shortest distance across 2.49 Å (Ta–P, the film's atom first); contacts within 1.17 times their covalent radii and 0.7 Å of both atoms' shortest: Ta–P 31.8 per nm² at 2.49–2.88 Å, Ta–Mo 12.7 per nm² at 3.09 Å", "structure": {"cell_A": [[3.156, 0.0, 0.0], [0.0, 4.99, 0.0], [0.0, 0.0, 43.2]], "symbols": "P Mo P P Mo P P Mo P P Mo P P Mo P P Mo P C Ta Ta C Ta Ta C Ta Ta C Ta Ta C Ta Ta", "substrate_atoms": 18, "positions_from_the_learned_potential_A": [[1.57, 3.59, 7.13], [3.15, 4.97, 8.49], [1.57, 1.91, 8.54], [1.57, 4.4, 10.22], [3.15, 2.49, 10.45], [1.57, 1.01, 11.66], [0.0, 3.48, 12.75], [1.58, 4.99, 13.95], [0.0, 1.9, 14.22], [3.16, 4.4, 15.77], [1.58, 2.49, 16.04], [0.0, 0.98, 17.23], [1.58, 3.49, 18.31], [0.0, 4.98, 19.54], [1.58, 1.88, 19.74], [1.58, 4.35, 21.35], [0.0, 2.5, 21.54], [1.58, 1.14, 22.81], [1.58, 0.26, 36.07], [3.15, 1.3, 35.34], [1.58, 3.89, 34.52], [0.0, 0.09, 33.58], [1.58, 1.34, 32.63], [3.16, 3.79, 31.81], [1.58, 0.05, 30.91], [0.0, 1.32, 30.02], [1.58, 3.77, 29.14], [0.0, 0.04, 28.25], [1.58, 1.31, 27.37], [0.0, 3.77, 26.47], [1.58, 0.03, 25.62], [3.16, 1.33, 24.72], [1.58, 3.8, 23.84]], "relaxed_positions_A": [[1.57, 3.59, 7.13], [3.15, 4.97, 8.49], [1.57, 1.91, 8.54], [1.57, 4.4, 10.22], [3.15, 2.49, 10.45], [1.57, 1.01, 11.66], [0.0, 3.48, 12.75], [1.58, 4.99, 13.95], [0.0, 1.9, 14.22], [3.16, 4.4, 15.77], [1.58, 2.49, 16.04], [0.0, 0.98, 17.23], [1.58, 3.5, 18.32], [-0.0, 4.99, 19.56], [1.58, 1.91, 19.76], [1.58, 4.38, 21.37], [-0.0, 2.51, 21.56], [1.58, 1.13, 22.81], [1.58, 0.29, 36.11], [3.15, 1.33, 35.38], [1.58, 3.91, 34.57], [-0.0, 0.12, 33.62], [1.57, 1.37, 32.68], [3.15, 3.82, 31.85], [1.58, 0.08, 30.95], [-0.0, 1.35, 30.06], [1.58, 3.8, 29.18], [-0.0, 0.07, 28.29], [1.58, 1.32, 27.39], [-0.0, 3.79, 26.51], [1.58, 0.05, 25.66], [3.15, 1.32, 24.73], [1.58, 3.8, 23.88]], "largest_force_eV_per_A": 0.013}, "run_times": ["structure search with the learned potential PET-MAD and D3 (33 atoms): 130 s on 16 vCPUs (AMD EPYC).", "r²SCAN+rVV10 relaxation of a slab in our DFT code, 5 runs (15 to 33 atoms): 35 to 153 s each on 16 vCPUs (Intel Xeon).", "r²SCAN+rVV10 single point of a slab in our DFT code, 5 runs (15 to 33 atoms): 19 to 61 s each on 16 vCPUs (Intel Xeon)."]}